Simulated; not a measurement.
{"formula": "BaSr2CaIn4", "space_group": "R-3m", "property": "Bader charges", "method": {"name": "r²SCAN, with Bader's analysis of the density", "program": "our DFT code", "known_error": "In our tests on over 100 crystals, our DFT code's and VASP's mean charges of an element differed by 0.01 e in the median, and by about 0.3 e at most, in perchlorates, where our DFT code's match a calculation with all the electrons."}, "notes": ["A Bader charge is not an oxidation state: in a salt it's usually smaller, and in an alloy it also counts how the atoms share the space.", "Our own script averages the atoms' charges, and gives any maximum of the density on a bond between two like atoms of a non-metal or metalloid to those atoms.", "Electrons between the atoms, as in an electride, count as an atom's unless the density has a maximum there."], "values": {"mean_charges_e": {"Ba": 1.06, "Sr": 1.28, "Ca": 1.33, "In": -1.24}, "mean_basin_volumes_Å3": {"Ba": 29.6, "Sr": 21.9, "Ca": 17.0, "In": 44.4}}, "structure": {"cell": {"a": 5.734, "c": 28.248}, "sites": [["Ba", "3a", 0, 0, 0], ["Sr", "6c", 0, 0, 0.249], ["Ca", "3b", 0, 0, 0.5], ["In", "6c", 0, 0, 0.127], ["In", "6c", 0, 0, 0.3812]], "relaxed_in": "r²SCAN", "starting_structure": "a calculated one from the Alexandria database"}, "ground_state": {"method": "r²SCAN", "program": "our DFT code", "energy_above_hull_meV_per_atom": 55, "magnetic_order": "none"}, "run_times": {"this_property": ["Our DFT code, r²SCAN single point with Bader charges (8 atoms, 392 k-points): 22 s on 4 vCPUs (AMD EPYC)."]}}